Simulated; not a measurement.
{"formula": "La6Ru2Rh", "space_group": "C2/m", "property": "magnetic ground state among collinear orders", "method": {"name": "r²SCAN", "program": "dft", "known_error": "On metals with no moment on V to Ni or in an f shell in our tests, it told rightly whether a magnet has a net moment or is an antiferromagnet in 4 of 7, gave moments to 7 of 18 that have no magnetic order, and made weak magnets' moments several times too large. Its competing phases and elements may have used any of our builds. Put on one zero, their energies agreed within 0.13 meV per atom in nine of ten, but about one magnetic run in fifty ended in another state."}, "notes": ["The polarisation is averaged over about 0.1 eV."], "caution": "Some of these results are doubtful; see the notes after them.", "values": {"magnetic_order": "ferromagnetic", "kind_of_order_is_decided_in_this_method": false, "net_moment_μB_per_formula_unit": 0.46, "magnetisation_T": 0.019, "spin_polarisation_at_fermi_level_percent": 17, "list_of_orders": [{"order": "parallel spins", "energy_meV_per_magnetic_atom": 0}, {"order": "no moments", "energy_meV_per_magnetic_atom": 4.4}]}, "structure": {"cell": {"a": 12.2, "b": 4.266, "c": 11.468, "beta": 109.49}, "sites": [["La", "4i", 0.006, 0, 0.2535], ["La", "4i", 0.3297, 0, 0.4166], ["La", "4i", 0.334, 0, 0.9111], ["Ru", "4i", 0.3312, 0, 0.6716], ["Rh", "2a", 0, 0, 0]], "relaxed_in": "r²SCAN", "starting_structure": "a calculated one from the Alexandria database"}, "ground_state": {"method": "r²SCAN", "program": "dft", "energy_above_hull_meV_per_atom": 32}, "notes_on_the_results": {"notes": ["By their coarse meshes of k-points, the list's energies can be several meV off.", "The magnetic order is undecided, since the lowest states are too close to rank with confidence. One of them has no moments, and the values are for another. The moment lies between the atoms. DFT often gives a metal weak moments that the real one lacks, so this one's may not be real.", "This is the lowest state found from eight collinear starts. The list's distances and energies, per Ru or Rh atom, are from rougher runs with fewer k-points, on the structure relaxed from parallel spins. With the full k-points, and relaxed only where that promised a gain, the best other state lies 2.9 meV per Ru or Rh atom higher. Most of the moment lies outside the spheres of the atoms that count as magnetic, so these energies aren't couplings between those atoms' spins."]}}